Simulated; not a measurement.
{"formula": "La2Ni4PtAs3", "space_group": "P-4m2", "property": "plasma frequency and Fermi velocity", "method": {"name": "r²SCAN", "program": "The DFT code and BoltzTraP2 26.3.1", "known_error": "In our tests on 28 metals, its plasma frequencies missed the measured ones by 13% in the median and were mostly too high, most of all in the magnets Fe and FeSn, at 1.7 and 2.6 times the measured."}, "notes": ["BoltzTraP2 interpolated the bands from 765 irreducible k-points. The sums over the Fermi surface are at 300 K, without spin–orbit coupling. The plasma frequency is Drude's, unscreened. All electrons are taken to have one mean free path λ, which isn't calculated. Correlations that make electrons heavier are left out."], "values": {"plasma_frequency_eV": 3.25, "rms_fermi_velocity_1e5_m_per_s": 3.09, "resistivity_times_mean_free_path_1e-16_ohm_m2": 15.5, "lowest_plasma_frequency_eV": 2.11, "highest_plasma_frequency_eV": 3.69, "resistivity_times_mean_free_path_along_best_axis_1e-16_ohm_m2": 12.7, "resistivity_times_mean_free_path_along_worst_axis_1e-16_ohm_m2": 28.3}, "structure": {"cell": {"a": 4.201, "c": 9.682}, "sites": [["La", "2g", 0, 0.5, 0.248], ["Ni", "1a", 0, 0, 0], ["Ni", "1b", 0.5, 0.5, 0], ["Ni", "2g", 0, 0.5, 0.6324], ["Pt", "1c", 0.5, 0.5, 0.5], ["As", "1d", 0, 0, 0.5], ["As", "2g", 0, 0.5, 0.8754]], "relaxed_in": "r²SCAN", "starting_structure": "a calculated one from the Alexandria database"}, "ground_state": {"method": "r²SCAN", "program": "dft", "energy_above_hull_meV_per_atom": 79, "magnetic_order": "none"}, "notes_on_the_results": {"notes": ["The plasma frequency is 3.69 eV in the ab plane and 2.11 along c, with a root mean square of 3.25. On their own k-mesh, these sums have 0.72 states per eV and atom at the Fermi level.", "The resistivity times λ is 12.7 × 10⁻¹⁶ Ω m² in the ab plane and 28.3 along c, with a harmonic mean of 15.5."]}, "run_times": {"this_property": ["r²SCAN single point with band energies (10 atoms, 256 k-points, bands at 56 k-points): 33 s on 4 vCPUs (AMD EPYC).", "r²SCAN single point with band energies, 6 runs (10 atoms, 256 k-points): from 14 s (bands at 126 k-points) to 45 s (bands at 765 k-points) on 16 vCPUs (AMD EPYC), summing to 2.9 min.", "BoltzTraP2, band interpolation and Boltzmann transport, 4 runs (10 atoms, 7 bands): from 4 s (56 irreducible k-points) to 8 s (765 irreducible k-points) on 4 vCPUs (AMD EPYC), summing to 22 s.", "Together these used 50 vCPU-minutes."]}}